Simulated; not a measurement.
{"formula": "WMn3B4", "space_group": "Pm", "property": "magnetocrystalline anisotropy and orbital moments", "method": {"name": "r²SCAN with spin–orbit coupling, in the projected form, by second variation, summed by tetrahedra, without the spins' canting", "program": "dft", "known_error": "On 20 ferromagnetic metals in our tests, given their measured structures and orders, it had the measured easy direction for 16 and the anisotropy constant within a factor of two for 10, but another order can reverse its sign. r²SCAN has no unique form for spins that can tilt. On 60 random magnets with small cells, in the DFT code but with smearing, older PAW data and coarser k-meshes, the spin–orbit part in its multicollinear form, which we trust less, differed from the projected form's by a median of 21%, and had the other sign for 6."}, "notes": ["The anisotropy field is 2K/M, the magnetic hardness is √(K/μ₀M²), and the bound on the energy product is for a coercivity as large as that field.", "With so heavy an element, second variation can be a third off a self-consistent result.", "The anisotropy is for 0 K, and includes the dipolar energy. We haven't tested the orbital moments against measurements.", "An element's sites are numbered as they come in the structure.", "The remaining notes are on the crystal's structure and ground state.", "r²SCAN can give a metal moments that are too large, or that the real one lacks, and can choose the wrong order."], "values": {"anisotropy_constant_MJ_per_m3": 1.6, "anisotropy_energy_meV_per_magnetic_atom": 0.24, "easy_axis": "[−0.83 0 1]", "hard_axis": "[1 0 0.48]", "direction_is_clear_of_the_k_point_error": true, "anisotropy_field_T": 3.5, "magnetic_hardness_parameter": 1.22, "bound_on_the_energy_product_kJ_per_m3": 266, "spin_magnetisation_T": 1.16, "orbital_moments_μB": {"spins along [−0.83 0 1]": {"W": 0.012, "Mn1": 0.026, "Mn2": 0.067, "Mn3": 0.053, "B2": -0.004}, "spins along b": {"W": -0.004, "Mn1": 0.043, "Mn2": 0.064, "Mn3": 0.043, "B2": 0.0}}}, "structure": {"cell": {"a": 4.282, "b": 2.997, "c": 5.645, "beta": 90.34}, "sites": [["W", "1a", 0, 0, 0], ["Mn", "1a", 0.2521, 0, 0.4985], ["Mn", "1b", 0.4949, 0.5, 0.1523], ["Mn", "1b", 0.7514, 0.5, 0.6476], ["B", "1a", 0.4946, 0, 0.852], ["B", "1a", 0.7574, 0, 0.3655], ["B", "1b", 0.2789, 0.5, 0.7826], ["B", "1b", 0.9787, 0.5, 0.3024]], "relaxed_in": "r²SCAN", "starting_structure": "a calculated one from the Materials Project"}, "ground_state": {"method": "r²SCAN", "program": "dft", "energy_above_hull_meV_per_atom": 16, "magnetic_order": "ferromagnetic"}, "notes_on_the_results": {"notes": ["Spin–orbit coupling is added to the collinear state by second variation. In r²SCAN the spin moments within atomic spheres are W −0.04, Mn1 2.51, Mn2 2.54, Mn3 2.35, B1 −0.06, B2 −0.09, B3 −0.07, B4 −0.07 μB.", "The easiest direction is [−0.83 0 1]. Spins along b cost 0.241 meV per magnetic atom more, and along [1 0 0.48], the hardest, 0.598. The barrier between the first two is K = 1.60 MJ/m³, to within about 0.07 from the k-points and how they are summed.", "In meV per magnetic atom, the energy along b less that along [−0.83 0 1] is made of +0.239 from spin–orbit coupling in second variation with smearing, +0.011 from removing the smearing and −0.009 from the dipolar fields between the atoms (without a sample's shape). Half the change in each element's spin–orbit energy is W +0.348, Mn −0.076, B +0.000. That splits what two elements cause together equally between them, and would add up to the first part if second order were exact.", "Orbital moments are means over a site's atoms, projected on orthogonalised (Löwdin) atomic orbitals, in second variation, and positive where parallel to the atom's spin.", "The dipolar part is summed over the spin density of the run without spin–orbit coupling. It leaves out each atom's field on itself, taking an atom to be all the points that lie nearest to it.", "In its projected form, r²SCAN sees the spin density only along the direction that is being tested, so a tilt of the spins away from that direction has no exchange field. Symmetry lets the spins cant when they lie along some of these directions. The projected form leaves out the energy of that canting, which can exceed the whole anisotropy, and reverse its sign.", "The finest k-mesh has 15,552 points. The directions' energies are summed on it by tetrahedra, which have no smearing but converge more slowly with the k-mesh. The density, the spin and orbital moments and the elements' shares have a Gaussian smearing of 0.1 eV. The PAW data and the cutoff, of 528 eV, are the defaults of the DFT code."]}, "run_times": {"this_property": ["r²SCAN single point (8 atoms, 576 k-points, spin-polarised): 86 s on 4 vCPUs (Intel Xeon).", "NumPy and SciPy, dipolar sum over the spin density: 7 s on 4 vCPUs (Intel Xeon).", "r²SCAN single point with force-theorem magnetic anisotropy, continued from the converged state, 2 runs (8 atoms, 576 k-points, spin-polarised): 11 min (4,608-point k-mesh for the non-self-consistent bands) and 32 min (15,552-point k-mesh for the non-self-consistent bands) on 4 vCPUs (Intel Xeon).", "Together these used 2.9 vCPU-hours."]}}